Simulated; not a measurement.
{"formula": "LaHfSb", "space_group": "I4/mmm", "property": "Mössbauer parameters", "of": {"nucleus": "121Sb"}, "method": {"name": "r²SCAN+rVV10", "program": "dft", "known_error": "In our tests its isomer shifts missed 16 measured ones by 0.5 mm/s on average, and its quadrupole couplings missed 83 measured ones of various elements, three of them Sb's, by 10% in the median."}, "notes": ["The parameters are for atoms at rest. Velocities are for the γ ray of 37.13 keV. The coupling is eQVzz, for the ground level's tabulated quadrupole moment Q of −543 mb (Stone, IAEA, INDC(NDS)-0833, 2021).", "The hyperfine field rests on the calculated magnetic order, leaves out its orbital and dipolar parts, and isn't given as a value. At Sb in Pd₂MnSb it was 15% too large (Phys. Rev. C 13, OSTI 7362589).", "The isomer shift is against InSb, from the density at the nucleus by a straight line that is fitted to the measured shifts of 16 sites. In our tests that line put InSb itself at +0.47 mm/s, and not at zero. How well it ranks similar crystals hasn't been tested.", "Spin–orbit coupling is left out, which can move the gradients at and beside Hf and Sb. In our tests it moved some heavy elements' by next to nothing, and Bi's in Bi₂Se₃ by over half.", "The gradients are those of the magnetic state, whose order, uneven filling of the orbitals or slight distortion can give a site a gradient or an asymmetry that the structure's symmetry forbids.", "The remaining notes are on the crystal's structure and ground state.", "r²SCAN+rVV10 can give a metal moments that are too large, or that the real one lacks, and can choose the wrong order."], "caution": "The crystal's structure or ground state is in some doubt; see the notes after the results.", "structure": {"cell": {"a": 4.344, "c": 17.514}, "sites": [["La", "4e", 0, 0, 0.178], ["Hf", "4c", 0, 0.5, 0], ["Sb", "4e", 0, 0, 0.3806]], "relaxed_in": "r²SCAN+rVV10", "starting_structure": "a calculated one from the Alexandria database"}, "values": {"sites": {"Sb": {"isomer_shift_mm_per_s": 1.82, "quadrupole_coupling_mm_per_s": -0.97, "Vzz_1e21_V_per_m2": 2.21, "asymmetry": 0, "Vzz_axis": "along c", "contact_hyperfine_field_T": null}}}, "ground_state": {"method": "r²SCAN+rVV10", "program": "dft", "energy_above_hull_meV_per_atom": 171, "magnetic_order": "antiferromagnetic", "kind_of_order_is_decided_in_this_method": false}, "notes_on_the_results": {"notes": ["At Sb the calculation gives a contact hyperfine field of size 1.7 T.", "By Löwdin's projections, Sb's valence shell holds 1.45 s and 3.71 p electrons, of which the p orbital along the axis of Vzz holds 1.25 electrons, and the two across it 1.23 each on average. These counts move charge from anions to cations, so they compare only between sites with like neighbours, and to about 0.03 electron. In our tests an imbalance of under 0.2 electron followed the gradient poorly. In a few test crystals an s electron was worth about −19 mm/s of shift, and a p electron +1.", "The remaining notes are on the crystal's structure and ground state.", "The magnetic order is undecided, since the lowest states are too close to rank with confidence."]}, "run_times": {"this_property": ["r²SCAN+rVV10 single point with electric field gradients, 2 runs (12 atoms, spin-polarised): 28 s (256 k-points) and 73 s (576 k-points) on 16 vCPUs (Intel Xeon).", "r²SCAN+rVV10 single point (12 atoms, 256 k-points, spin-polarised): 31 s on 16 vCPUs (Intel Xeon).", "Together these used 35 vCPU-minutes."]}}